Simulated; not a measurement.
{"formula": "Rb2Ce2DyS6", "space_group": "C2/m", "property": "band gap", "method": {"name": "HSE06, without phonons or spin–orbit coupling", "program": "our DFT code", "known_error": "In our tests HSE06 and r²SCAN disagreed on which magnets are half-metals, as on Co₂MnSi and Co₂FeSi, and we have no test of one spin's gap against measurement."}, "notes": ["HSE06 exaggerates a metal's splitting of the spins, and can make a half-metal of one that really has no such gap, or no moments.", "The calculation keeps the crystal's symmetry, so it could miss a gap that needs orbitals or charges to order, or atoms to pair.", "The remaining notes are on the crystal's structure and ground state.", "Dy is calculated as trivalent, with its 4f electrons held in the core, so their moment and levels are left out. Its PAW file is pslibrary's, regenerated with an added f projector that was set by agreement with VASP.", "r²SCAN leaves the 4f electron of trivalent Ce at the Fermi level, which can make an insulator a metal. A partly filled 4f shell has several states in r²SCAN, and a calculation can end in one that is up to 0.1 eV per atom above the lowest.", "r²SCAN+rVV10 can give a metal moments that are too large, or that the real one lacks, and can choose the wrong order."], "caution": "Some of these results are doubtful; see the notes after them.", "structure": {"cell": {"a": 7.091, "b": 12.243, "c": 8.059, "beta": 106.93}, "sites": [["Rb", "4g", 0, 0.1669, 0], ["Ce", "4h", 0, 0.3342, 0.5], ["Dy", "2c", 0, 0, 0.5], ["S", "4i", 0.2639, 0, 0.3103], ["S", "8j", 0.2267, 0.1659, 0.6893]], "relaxed_in": "r²SCAN+rVV10", "starting_structure": "a calculated one from the Alexandria database"}, "values": {"band_gap_eV": 0.0, "gap_of_one_spin_eV": 3.63, "sizes_of_the_largest_moments_within_atomic_spheres_μB": {"Ce": 0.65}}, "ground_state": {"method": "r²SCAN+rVV10", "program": "our DFT code", "energy_above_hull_meV_per_atom": 28, "band_gap_eV": 0.0, "magnetic_order_without_the_4f_moments_of_Dy": "ferromagnetic", "kind_of_order_is_decided_in_this_method": false}, "notes_on_the_results": {"notes": ["The bands touch, cross or nearly do, so any gap is under 0.05 eV.", "The band edges aren't followed once the gap has closed, so how far the bands overlap or have crossed is unknown.", "It is a half-metal in HSE06: the minority spin has a gap of 3.63 eV, with the Fermi level about 1.3 eV above the gap's lower edge.", "HSE06's state is the lower of two that were found with the d or f orbitals filled differently, by 16 meV per atom.", "In r²SCAN+rVV10 it is a half-metal too.", "The remaining notes are on the crystal's structure and ground state.", "The magnetic order is undecided, since the lowest states are too close to rank with confidence.", "The ground state's Fermi level lies less than 0.1 eV above a gap of about 1.3 eV, with 1 electron between them for every 11 atoms, and less than 0.1 eV below a gap of about 0.6 eV, with 1 hole between them for every 11 atoms."]}, "run_times": {"this_property": ["Our DFT code, HSE06 single point with band energies (11 atoms, 48 k-points, bands at 10 k-points, spin-polarised): 16 min on 16 vCPUs (Intel Xeon).", "Our DFT code, HSE06 single point with band energies (11 atoms, 48 k-points, bands at 10 k-points, spin-polarised): 6.3 min on 32 vCPUs (Intel Xeon).", "Our DFT code, PBEsol+U single point, 2 runs (11 atoms, 8 k-points, spin-polarised): 25 to 41 s each on 4 vCPUs (Intel Xeon).", "Our DFT code, PBEsol+U search for the lowest filling of the orbitals (11 atoms, 8 k-points, spin-polarised, light settings): 51 s on 4 vCPUs (Intel Xeon).", "Together these used 7.8 vCPU-hours."]}}